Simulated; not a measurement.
{"formula": "AuIn2Se", "space_group": "Cmc2_1", "property": "electric field gradients and quadrupole couplings", "method": {"name": "r²SCAN+rVV10", "program": "dft", "known_error": "These runs use's own PAW data, which differ from the ground state's."}, "notes": ["The gradients are for atoms at rest. Vzz is the tensor's principal value of largest size. A coupling is the size of eQVzz/h, for the isotope's tabulated quadrupole moment Q (Stone, IAEA, INDC(NDS)-0833, 2021). A site's number counts its element's sites in the structure's order.", "Spin–orbit coupling is left out, which can move the gradients at and beside Au and In. In our tests it moved some heavy elements' by next to nothing, and Bi's in Bi₂Se₃ by over half."], "caution": "Some of these results are doubtful; see the notes after them.", "values": {"sites": {"Au": {"Vzz_1e21_V_per_m2": 18.1, "asymmetry": 0.29, "Vzz_axis": "along a", "isotope": "197Au", "quadrupole_coupling_size_MHz": 239, "highest_NQR_line_MHz": 121}, "In1": {"Vzz_1e21_V_per_m2": -14.3, "asymmetry": 0.26, "isotope": "115In", "quadrupole_coupling_size_MHz": 268, "highest_NQR_line_MHz": 44.3}, "In2": {"Vzz_1e21_V_per_m2": -8.89, "asymmetry": 0.68, "isotope": "115In", "quadrupole_coupling_size_MHz": 166, "highest_NQR_line_MHz": 26.6}, "Se": {"Vzz_1e21_V_per_m2": 8.15, "asymmetry": 0.2}}}, "structure": {"cell": {"a": 4.131, "b": 18.036, "c": 5.512}, "sites": [["Au", "4a", 0, 0.0234, 0], ["In", "4a", 0, 0.1633, 0.1639], ["In", "4a", 0, 0.4385, 0.2003], ["Se", "4a", 0, 0.3059, 0.978]], "relaxed_in": "r²SCAN+rVV10", "starting_structure": "a calculated one from the Alexandria database"}, "ground_state": {"method": "r²SCAN+rVV10", "program": "dft", "energy_above_hull_meV_per_atom": 53, "magnetic_order": "none"}, "notes_on_the_results": {"notes": ["By Löwdin's projections in the DFT code, Au's d orbitals hold 9.64 electrons, and dxy + dx²−y² − (dxz + dyz)/2 − dz² is +0.04, with z along the axis of Vzz. These counts move charge from anions to cations, so they compare only between sites with like neighbours, and to about 0.03 electron. A positive imbalance makes Vzz more positive, but uneven p orbitals, which aren't counted, often outweigh it.", "The gradient at Au is less sure than the known error says. Those of linear gold(I) were 11 to 38% too small, and those of square-planar gold(III) up to 1.9 mm/s off, most of all where the measured one is near zero.", "At In1, In2 and Se, a coarser mesh of k-points may change the gradient by up to a quarter, or by 0.04 × 10²¹ V/m² where it is small."]}, "run_times": {"this_property": ["r²SCAN+rVV10 single point with electric field gradients (8 atoms, 1,980 k-points): 4.3 min on 4 vCPUs (Intel Xeon).", "r²SCAN+rVV10 single point with electric field gradients on a coarser k-mesh as a check (8 atoms, 960 k-points): 76 s on 4 vCPUs (Intel Xeon).", "r²SCAN+rVV10 single point (8 atoms, 450 k-points): 24 s on 16 vCPUs (AMD EPYC).", "Together these used 29 vCPU-minutes."]}}